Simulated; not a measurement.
{"formula": "Tm2FeC4", "space_group": "Ibam", "property": "magnetic moments under pressure", "method": {"name": "r²SCAN, from cells of slightly less and more volume with the shape and atoms relaxed, at 0 K", "program": "our DFT code", "known_error": "In our tests of r²SCAN on three strongly magnetic metals, the net moment's fall with pressure was within 12% of the measured one in two of them, but three times too small in YFe₂, and in 29 crystals whose d ln m/d ln V was 1 or more, another meta-GGA found no magnetic order in half, and typically differed by a factor of two in the rest; none of those tests used our PAW files with 4f in the core."}, "notes": ["The remaining notes are on the crystal's structure and ground state.", "Tm is calculated as trivalent, with its 4f electrons held in the core, so their moment and levels are left out. Its PAW file is pslibrary's, regenerated with an added f projector that was set by agreement with VASP."], "caution": "The crystal's structure or ground state is in some doubt; see the notes after the results.", "structure": {"cell": {"a": 7.413, "b": 9.384, "c": 4.935}, "sites": [["Tm", "8j", 0.1554, 0.3555, 0], ["Fe", "4a", 0, 0, 0.25], ["C", "8j", 0.1601, 0.6298, 0], ["C", "8j", 0.1671, 0.0781, 0]], "relaxed_in": "r²SCAN", "starting_structure": "a calculated one from the Materials Project"}, "values": {"log_moment_slope_with_log_volume": 3.09, "hydrostatic_bulk_modulus_GPa": 161}, "ground_state": {"method": "r²SCAN", "program": "our DFT code", "energy_above_hull_meV_per_atom": 0, "magnetic_order_without_4f_moments": "antiferromagnetic"}, "notes_on_the_results": {"notes": ["With 2% less and more volume (steps of 0.02 in ln V), and the shape and atoms relaxed, in the same magnetic order, the pressure changes by +3.36 and −3.07 GPa, which is a bulk modulus of 161 GPa. Each 1% of volume changes a by 0.20%, b by 0.51% and c by 0.30%.", "The integral of the spin density's size, which is 0.11 μB per atom, changes by −5.84% when squeezed and by +6.50% when stretched, so d ln m/d ln V is 3.09.", "The remaining notes are on the crystal's structure and ground state.", "DFT often gives a metal weak moments, outside its 4f shells, that the real one lacks, so this one's may not be real."]}, "run_times": {"this_property": ["Our DFT code, r²SCAN relaxation in a fixed cell, 9 runs (28 atoms, 300 k-points, spin-polarised): from 75 s (1 step) to 3.2 min (5 steps) on 16 vCPUs (AMD EPYC), summing to 21 min."]}}